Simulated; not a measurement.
{"formula": "Ti3Nb3Ge2Si", "space_group": "P-62m", "property": "orbital make-up of the electronic states", "method": {"name": "r²SCAN, with Löwdin's projections of the states", "program": "our DFT code", "known_error": "In our tests on 61 crystals, our DFT code and VASP agreed within 0.05 eV on a centre and 1 point on a share nine times in ten, but another choice of orbitals often changes a share by 10 to 60% of itself, and typically moves a centre by 0.1 eV, or by 0.3 for an early metal's d and 0.7 for a metal's p."}, "notes": ["Our DFT code projects the states on free atoms' orbitals, made orthogonal by Löwdin's method, and our own script averages over energy, so counts and shares are approximate.", "A shell's centre is the mean energy of the middle 80% of its filled states, over all its element's atoms, and its marks are the means around their 10% and 90% points. Its count includes its share of the bonds, so a formally empty shell has one too.", "Energies are from the Fermi level, and states are counted down to −17 eV. A shell may have gaps between its marks, so its centre is a mean and needn't be a level. Weight in a distant band can pull a mark far out, and the centre too.", "Densities of states are of both spins, and are converged to about 5%, except beside narrow peaks and in dips. Those at the Fermi level are averaged over about 0.1 eV, so beside a steep edge they take in its tail.", "The rest of the states lies in shells that aren't named, such as most elements' outer s, or in no orbital, as between the atoms. Most metals' empty p shells aren't projected on, so their neighbours' counts and shares take in part of that weight."], "structure": {"cell": {"a": 6.837, "c": 3.609}, "sites": [["Ti", "3f", 0.2494, 0, 0], ["Nb", "3g", 0.5891, 0, 0.5], ["Ge", "2c", "1/3", "2/3", 0], ["Si", "1b", 0, 0, 0.5]], "relaxed_in": "r²SCAN", "starting_structure": "a calculated one from the Open Quantum Materials Database"}, "values": {"filled_shells": {"Ti 3d": {"electrons_per_atom": 2.9, "centre_eV": -2.12, "lower_mark_eV": -5.0, "upper_mark_eV": -0.7}, "Nb 4d": {"electrons_per_atom": 4.4, "centre_eV": -2.34, "lower_mark_eV": -5.6, "upper_mark_eV": -0.9}, "Ge 4s": {"electrons_per_atom": 1.3, "centre_eV": -9.69, "lower_mark_eV": -10.5, "upper_mark_eV": -7.7}, "Ge 4p": {"electrons_per_atom": 3.0, "centre_eV": -3.64, "lower_mark_eV": -5.3, "upper_mark_eV": -2.1}, "Si 3p": {"electrons_per_atom": 3.1, "centre_eV": -3.53, "lower_mark_eV": -5.2, "upper_mark_eV": -2.0}}, "states_at_the_fermi_level_per_eV_per_atom": 0.53, "mean_states_per_eV_per_atom_in_ranges_from_the_fermi_level": {"−1.5 to 0 eV": 0.54, "−0.3 to 0 eV": 0.38, "0 to 0.3 eV": 1.34, "0 to 1.5 eV": 0.87}, "shares_at_the_fermi_level_percent": {"Ti 3d": 55, "Nb 4d": 36, "Ge 4p": 2, "Si 3p": 2, "the rest": 5}, "states_at_the_fermi_level_per_eV_per_atom_of_its_element": {"Ti 3d": 0.88, "Nb 4d": 0.58, "Ge 4s": 0.004, "Ge 4p": 0.053, "Si 3p": 0.081}}, "ground_state": {"method": "r²SCAN", "program": "our DFT code", "energy_above_hull_meV_per_atom": 6, "magnetic_order": "none"}, "notes_on_the_results": {"notes": ["Within 1.5 eV of the Fermi level the density of states, per eV and atom and averaged over about 0.1 eV, is highest (1.72) at +0.25 eV. It stays above half of that from +0.08 to +0.42 eV. Within 1.5 eV of the Fermi level it is lowest (0.21) at −0.45 eV."]}, "run_times": {"this_property": ["Our DFT code, r²SCAN single point with density of states (9 atoms, 360 k-points, 2,178-point k-mesh for the density of states): 57 s on 4 vCPUs (AMD EPYC)."]}}